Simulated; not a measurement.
{"formula": "Ge2O3", "space_group": "R-3", "property": "orbital make-up of the electronic states", "method": {"name": "r²SCAN+rVV10, with Löwdin's projections of the states", "program": "our DFT code", "known_error": "In our tests on 61 crystals, our DFT code and VASP agreed within 0.05 eV on a centre and 1 point on a share nine times in ten, but another choice of orbitals often changes a share by 10 to 60% of itself, and typically moves a centre by 0.1 eV, or by 0.3 for an early metal's d and 0.7 for a metal's p."}, "notes": ["Our DFT code projects the states on free atoms' orbitals, made orthogonal by Löwdin's method, and our own script averages over energy, so counts and shares are approximate.", "A shell's centre is the mean energy of the middle 80% of its filled states, over all its element's atoms, and its marks are the means around their 10% and 90% points. Its count includes its share of the bonds, so a formally empty shell has one too.", "What a shell has below the lowest energy that is counted, as in the 2s bands of N, O and F, is left out, so its count can be short.", "Energies are from the valence-band top, and states are counted down to −12 eV, or −17 for Ge 4s. A shell may have gaps between its marks, so its centre is a mean and needn't be a level. Weight in a distant band can pull a mark far out, and the centre too.", "The shares of the highest filled and the lowest empty state are means over any states that are degenerate with them. Those within 0.3 eV can differ, since a flatter band nearby can outweigh that state.", "The rest of the states lies in shells that aren't named, such as most elements' outer s, or in no orbital, as between the atoms.", "The remaining notes are on the crystal's structure and ground state.", "The gap in r²SCAN+rVV10 is typically 20 to 30% too narrow, by our tests."], "values": {"filled_shells": {"Ge 4s": {"electrons_per_atom": 1.1, "centre_eV": -6.33, "lower_mark_eV": -10.1, "upper_mark_eV": -0.8}, "Ge 4p": {"electrons_per_atom": 1.1, "centre_eV": -4.76, "lower_mark_eV": -7.8, "upper_mark_eV": -1.1}, "O 2p": {"electrons_per_atom": 5.0, "centre_eV": -4.47, "lower_mark_eV": -8.5, "upper_mark_eV": -2.2}}, "shares_within_0.3_eV_of_the_valence_band_top_percent": {"Ge 4s": 43, "O 2p": 33, "Ge 4p": 22, "the rest": 3}, "shares_within_0.3_eV_of_the_conduction_band_bottom_percent": {"Ge 4p": 65, "O 2p": 12, "Ge 4s": 10, "the rest": 13}, "shares_of_the_highest_filled_state_percent": {"Ge 4s": 44, "O 2p": 33, "Ge 4p": 20, "the rest": 3}, "shares_of_the_lowest_empty_state_percent": {"Ge 4p": 67, "O 2p": 12, "Ge 4s": 8, "the rest": 13}}, "structure": {"cell": {"a": 4.837, "c": 19.571}, "sites": [["Ge", "6c", 0, 0, 0.1042], ["Ge", "6c", 0, 0, 0.3331], ["O", "18f", 0.0007, 0.3507, 0.053]], "relaxed_in": "r²SCAN+rVV10", "starting_structure": "a calculated one from the Open Quantum Materials Database"}, "ground_state": {"method": "r²SCAN+rVV10", "program": "our DFT code", "energy_above_hull_meV_per_atom": 105, "magnetic_order": "none"}, "run_times": {"this_property": ["Our DFT code, r²SCAN+rVV10 single point with density of states (10 atoms, 6×6×6 k-mesh, 14×14×14 k-mesh for the density of states): 16 s on 16 vCPUs (AMD EPYC)."]}}